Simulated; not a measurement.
{"material": "amorphous Si₇₅Al₂₅ oxide", "family": "silicate glasses and oxynitrides", "design": {"base": "Si", "second": "Al", "second_percent": 25, "third": null, "third_percent": 0, "fourth": null, "fourth_percent": 0, "nitrogen": 0}, "nominal_atomic_percent": {"Al": 8.7, "O": 65.22, "Si": 26.09}, "method": "One cell of this glass, which learned potentials quenched from the melt and DFT then relaxed. One cell's values scatter about the glass's. Springs kept the hot anions from pairing. So fast a quench leaves more disorder than a real glass has, and the composition may really crystallise or unmix. VASP then calculated the cells in r²SCAN+rVV10 at one k-point, without spin. A learned potential proposes how the ions follow a strain or a field, and directions in which it slides are pinned. That can leave one cell's modulus a fifth too high. The moduli are Voigt's averages, an upper bound. Neighbours are counted within 1.32 times the cation's usual distance to its three nearest anions, and their means are over the cations. The mean bond length averages each kind of bond's median. The formation energy is from the elements' crystals and molecules, with no correction. The electrons' responses are plain r²SCAN's. The spectrum is of independent electrons on a finer mesh, with the empty bands raised by HSE06's shift. Tauc's line is fitted where α is 30,000 to 200,000 per cm, and no gap is given where it ends well below the cells' lowest transitions. The index is at 633 nm, from ε∞ in a finite field, with that spectrum's dispersion.", "check_against_measurements": {"summary": "Against measurements on dense films and bulk glasses of oxides and oxynitrides, this method's mean error, and its root-mean-square error in a change, were: density 1% low and 5% (45 cases); Young's modulus 18% low and 21% (29 cases); index 1% high and 3% (34 cases); dielectric constant κ 3% low and 37% (76 cases); Tauc gap 13% low and 23% (31 cases, and 1 with no value). Over amorphous materials of all sorts, they were 1% high and 2% for 50 bond lengths, and 1% high and 13% for 53 coordination numbers. No formation energy or thermal conductivity was compared.", "properties": {"density": {"bar": "met", "least_change_taken_as_resolved": "12%"}, "Young's modulus": {"bar": "missed, with an error in a change of 21% (23% among films), against a bar of 11% and 64% for predicting no change", "least_change_taken_as_resolved": "26%"}, "refractive index": {"bar": "missed, with an error in a change of 4.1% among films, against a bar of 3.5% and 19% for predicting no change", "least_change_taken_as_resolved": "7%"}, "dielectric constant κ": {"bar": "missed, with an error in a change of 37% (45% among films), against a bar of 15% and 90% for predicting no change", "least_change_taken_as_resolved": "57%"}, "Tauc gap": {"bar": "missed, with an error in a change of 23%, against a bar of 9% and 39% for predicting no change", "least_change_taken_as_resolved": "26%"}, "mean bond length": {"bar": "missed, with an error in a change of 2.7% among films, against a bar of 2% and 22% for predicting no change", "least_change_taken_as_resolved": "4%"}, "mean coordination number": {"bar": "missed, with an error in a change of 13% (15% among films), against a bar of 10% and 69% for predicting no change", "least_change_taken_as_resolved": "17%"}}}, "atoms_in_the_cell": {"Al": 8, "O": 64, "Si": 26}, "density_g_per_cm3": 2.371, "youngs_modulus_gpa": 77.917, "mean_coordination": 4.0, "mean_bond_length_angstrom": 1.65, "formation_energy_ev_per_atom": -2.972, "static_dielectric_constant": 4.364, "refractive_index": 1.504, "tauc_gap_ev": 6.696, "bulk_modulus_gpa": 49.719, "shear_modulus_gpa": 31.448, "electronic_dielectric_constant": 2.236, "hse06_gap_between_levels_at_gamma_ev": 6.172, "failures": [], "structure_from_the_learned_potential": {"cubic_cell_side_angstrom": 11.143, "positions_angstrom": {"Al": [[1.675, 5.223, 7.645], [5.232, 9.452, 9.527], [11.004, 10.042, 8.431], [8.712, 6.302, 2.479], [8.551, 8.013, 5.119], [10.743, 7.748, 3.534], [1.083, 1.306, 8.742], [3.835, 10.011, 5.626]], "O": [[2.4, 2.382, 1.637], [10.456, 1.193, 0.601], [10.129, 9.145, 4.501], [9.421, 6.718, 4.164], [11.141, 4.942, 7.618], [2.247, 3.593, 3.996], [9.827, 7.745, 1.971], [0.902, 7.198, 0.617], [2.707, 6.796, 8.081], [2.765, 1.044, 8.652], [3.741, 9.234, 8.642], [4.758, 9.552, 4.299], [8.78, 2.021, 2.726], [8.544, 0.069, 4.489], [5.007, 6.975, 4.057], [7.219, 8.499, 4.192], [11.014, 0.571, 5.087], [2.228, 5.677, 5.993], [4.735, 2.677, 9.145], [6.262, 4.365, 0.289], [5.169, 2.598, 1.901], [7.911, 2.536, 5.191], [3.839, 1.011, 10.991], [1.694, 5.032, 1.919], [10.728, 9.528, 0.364], [0.416, 11.124, 9.781], [3.293, 7.35, 1.497], [2.616, 4.243, 8.714], [10.524, 0.083, 2.737], [0.537, 0.245, 7.405], [1.059, 8.83, 8.143], [4.116, 1.839, 4.342], [5.454, 6.867, 0.048], [5.098, 5.234, 9.225], [6.796, 1.704, 7.404], [1.212, 7.308, 3.208], [3.737, 4.037, 11.14], [6.627, 4.174, 6.877], [4.569, 9.27, 11.099], [4.767, 0.022, 6.527], [8.336, 8.025, 6.81], [9.754, 4.547, 9.796], [1.95, 1.974, 5.99], [0.089, 2.868, 2.563], [6.769, 8.794, 9.018], [9.793, 7.214, 10.476], [7.091, 5.943, 2.81], [7.215, 10.365, 7.114], [7.616, 5.975, 9.934], [3.997, 3.586, 6.196], [3.975, 0.347, 2.299], [9.09, 5.387, 1.054], [1.665, 11.096, 0.959], [5.708, 4.5, 4.507], [4.629, 5.085, 2.247], [9.011, 3.28, 7.53], [2.205, 10.536, 5.456], [4.852, 6.052, 6.523], [3.238, 8.319, 6.341], [0.073, 2.637, 8.852], [5.683, 8.47, 2.086], [5.382, 0.138, 9.006], [6.412, 1.024, 3.484], [9.349, 9.687, 8.518]], "Si": [[2.952, 0.912, 1.179], [7.647, 2.917, 6.761], [7.876, 1.465, 3.978], [4.936, 1.447, 3.016], [6.062, 0.284, 7.402], [1.855, 6.682, 1.844], [5.643, 5.647, 3.375], [6.133, 5.645, 10.415], [7.938, 9.135, 7.929], [9.066, 5.733, 10.625], [1.606, 3.511, 2.507], [3.075, 2.778, 5.127], [1.222, 0.524, 5.942], [10.061, 10.772, 4.221], [3.983, 4.081, 9.514], [5.699, 8.436, 3.696], [0.21, 11.009, 0.253], [4.132, 1.22, 9.433], [3.382, 6.66, 6.462], [10.27, 3.852, 8.428], [4.687, 8.0, 0.911], [4.925, 3.976, 1.112], [5.303, 4.552, 6.062], [2.575, 8.442, 7.982], [10.252, 1.628, 2.162], [10.613, 7.924, 0.515]]}}, "structure_relaxed_by_dft": {"cubic_cell_side_angstrom": 11.132, "positions_angstrom": {"Al": [[1.674, 5.221, 7.628], [5.239, 9.444, 9.533], [10.993, 10.039, 8.422], [8.701, 6.296, 2.483], [8.553, 7.993, 5.116], [10.734, 7.735, 3.537], [1.088, 1.304, 8.719], [3.83, 10.012, 5.617]], "O": [[2.395, 2.375, 1.636], [10.441, 1.193, 0.6], [10.113, 9.128, 4.507], [9.412, 6.701, 4.154], [11.128, 4.957, 7.603], [2.249, 3.597, 3.99], [9.824, 7.736, 1.97], [0.909, 7.201, 0.61], [2.698, 6.788, 8.072], [2.767, 1.035, 8.637], [3.76, 9.212, 8.64], [4.774, 9.557, 4.304], [8.761, 2.004, 2.721], [8.53, 0.067, 4.5], [4.997, 6.976, 4.052], [7.226, 8.483, 4.187], [10.998, 0.578, 5.074], [2.229, 5.679, 5.975], [4.736, 2.672, 9.129], [6.249, 4.366, 0.29], [5.156, 2.59, 1.905], [7.905, 2.543, 5.184], [3.836, 1.013, 10.979], [1.684, 5.026, 1.907], [10.707, 9.523, 0.353], [0.412, 11.126, 9.763], [3.298, 7.338, 1.498], [2.615, 4.239, 8.694], [10.507, 0.07, 2.733], [0.541, 0.236, 7.39], [1.064, 8.829, 8.149], [4.1, 1.831, 4.346], [5.451, 6.874, 0.041], [5.091, 5.233, 9.214], [6.804, 1.689, 7.394], [1.215, 7.306, 3.203], [3.727, 4.023, 11.124], [6.621, 4.166, 6.88], [4.555, 9.282, 11.099], [4.751, 0.036, 6.525], [8.321, 7.995, 6.807], [9.757, 4.543, 9.786], [1.939, 1.981, 5.991], [0.087, 2.856, 2.572], [6.771, 8.774, 9.032], [9.788, 7.207, 10.456], [7.078, 5.939, 2.798], [7.191, 10.326, 7.106], [7.613, 5.968, 9.921], [3.991, 3.588, 6.202], [3.966, 0.335, 2.302], [9.083, 5.39, 1.056], [1.661, 11.075, 0.954], [5.696, 4.5, 4.509], [4.609, 5.077, 2.248], [9.004, 3.281, 7.527], [2.202, 10.533, 5.431], [4.853, 6.058, 6.526], [3.24, 8.323, 6.341], [0.089, 2.64, 8.819], [5.684, 8.467, 2.085], [5.381, 0.134, 9.0], [6.398, 1.021, 3.497], [9.34, 9.679, 8.502]], "Si": [[2.947, 0.905, 1.179], [7.644, 2.913, 6.758], [7.863, 1.461, 3.982], [4.924, 1.439, 3.022], [6.055, 0.276, 7.394], [1.858, 6.674, 1.84], [5.631, 5.641, 3.37], [6.128, 5.646, 10.402], [7.929, 9.108, 7.928], [9.064, 5.725, 10.612], [1.601, 3.507, 2.504], [3.069, 2.783, 5.128], [1.218, 0.53, 5.927], [10.043, 10.757, 4.221], [3.978, 4.075, 9.498], [5.703, 8.434, 3.694], [0.206, 11.001, 0.243], [4.133, 1.214, 9.421], [3.381, 6.663, 6.452], [10.266, 3.857, 8.412], [4.682, 8.002, 0.912], [4.913, 3.966, 1.113], [5.299, 4.552, 6.066], [2.579, 8.437, 7.986], [10.237, 1.621, 2.163], [10.602, 7.919, 0.51]]}}, "run_times": ["melt and quench on the learned potential PET-MAD-S 1.6, 6 runs (98 to 103 atoms): 2,923 to 7,748 s each on 4 vCPUs (AMD EPYC, Intel Xeon).", "r²SCAN+rVV10 relaxation in VASP, 6 runs (98 to 103 atoms): 267 to 566 s each on 16 vCPUs (AMD EPYC, Intel Xeon).", "r²SCAN response to a field in VASP, 4 runs (98 to 103 atoms): 607 to 1,367 s each on 16 vCPUs (AMD EPYC, Intel Xeon).", "r²SCAN+rVV10 force constants in VASP, 4 runs (98 to 103 atoms): 367 to 685 s each on 16 vCPUs (AMD EPYC, Intel Xeon).", "r²SCAN+rVV10 elastic constants in VASP, 6 runs (98 to 103 atoms): 720 to 967 s each on 16 vCPUs (AMD EPYC, Intel Xeon).", "HSE06 levels in VASP, 4 runs (98 to 103 atoms): 103 to 163 s each on 16 vCPUs (AMD EPYC, Intel Xeon).", "r²SCAN optical spectrum in VASP, 4 runs (98 to 103 atoms): 388 to 460 s each on 16 vCPUs (Intel Xeon).", "r²SCAN response to a field in VASP (again, by damped steps, as the Born charges had missed their sum rule), 3 runs (98 to 103 atoms): 892 to 2,773 s each on 16 vCPUs (AMD EPYC, Intel Xeon)."]}